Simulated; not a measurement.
{"formula": "Ti2Mn2Ir2GaAl", "space_group": "C222", "property": "magnetic ordering temperature, exchange couplings and magnons", "method": {"name": "r²SCAN linear response, with a classical Monte Carlo", "program": "The DFT code and UppASD 6.0.2"}, "notes": ["The spins are turned slightly, with all the electrons free to relax, and the energy is mapped on E = −Σ J e·e over pairs of unit vectors, so a positive J favours parallel spins.", "The Curie–Weiss temperature is much rougher than an ordering temperature, and can have the wrong sign where couplings compete.", "A coupling's neighbours are the number of such pairs that an atom of its first site has, on average.", "With the same couplings, quantum spins S would have mean-field and Curie–Weiss temperatures (S + 1)/S times as large as these classical ones.", "The values leave out spin–orbit coupling.", "The remaining notes are on the crystal's structure and ground state.", "r²SCAN can choose the wrong magnetic order, or give one to a crystal that really has none."], "caution": "Some of these results are doubtful; see the notes after them.", "structure": {"cell": {"a": 5.88, "b": 6.249, "c": 6.277}, "sites": [["Ti", "2a", 0, 0, 0], ["Ti", "2c", 0.5, 0, 0.5], ["Mn", "4k", 0.25, 0.25, 0.7515], ["Ir", "4k", 0.25, 0.25, 0.2539], ["Ga", "2b", 0, 0.5, 0], ["Al", "2d", 0, 0, 0.5]], "relaxed_in": "r²SCAN", "starting_structure": "a calculated one from the Open Quantum Materials Database"}, "values": {"neel_temperature_K": 475, "mean_field_temperature_K": 637, "curie_weiss_temperature_K": -847, "model_keeps_the_order": true, "magnon_bandwidth_meV": 107, "mean_spins_with_what_they_induce_μB": {"Mn": 4.02}, "chief_couplings": [{"pair": "Mn–Mn", "distance_Å": 4.29, "neighbours": 6, "spins": "half opposed", "J_meV": -18.3}, {"pair": "Mn–Mn", "distance_Å": 4.31, "neighbours": 2, "spins": "half opposed", "J_meV": -18.0}, {"pair": "Mn–Mn", "distance_Å": 4.41, "neighbours": 2, "spins": "opposed", "J_meV": -19.3}, {"pair": "Mn–Mn", "distance_Å": 4.44, "neighbours": 2, "spins": "opposed", "J_meV": -21.6}, {"pair": "Mn–Mn", "distance_Å": 5.88, "neighbours": 2, "spins": "opposed", "J_meV": -11.5}, {"pair": "Mn–Mn", "distance_Å": 6.28, "neighbours": 2, "spins": "parallel", "J_meV": 11.1}]}, "ground_state": {"method": "r²SCAN", "program": "dft", "energy_above_hull_meV_per_atom": 13, "magnetic_order": "antiferromagnetic"}, "notes_on_the_results": {"notes": ["In this calculation it is an insulator, with a gap of 0.16 eV. That is judged on a k-mesh, between whose points so narrow a gap may close.", "All of one atom's couplings add up to: Mn +163 meV. In such a sum each counts as positive where it favours this order. The model fades them out between 7 and 14 Å, and each sum is of the faded ones, though the chief couplings are given whole. In the model, parallel spins lie 192 meV per spin above this order, with the structure held.", "This order isn't quite stable in the model, but cooling it in UppASD finds nothing that is lower by a thousandth of its energy. But the DFT code, with all the couplings that its k-mesh gives and none faded out, warned that the order is unstable. So it is doubtful that the order holds, though the model keeps it.", "The order's stiffness depends on distant couplings, which fade out of the model between 7 and 14 Å, so the Monte Carlo's figure is rough. Couplings that oppose this order cancel 33% of those that favour it. The Monte Carlo's figure is sensitive to errors in that share.", "The magnons are from linear spin-wave theory without anisotropy, and the lowest branch's long waves travel at up to 21 km/s. Another branch, with little or no gap, reaches 44 km/s, by the same theory in our own scripts. The second is taken as the magnons' speed. But the long waves depend too much on distant couplings for that to be given as a value.", "The response is on a k-mesh of 64 points, with a smearing of 0.05 eV. The DFT code warned that this smearing is too wide for a gap on that mesh, so the couplings may be far from those at 0 K.", "For Cr, Mn, Fe and Ni, r²SCAN's couplings are usually too strong (judging by Alaei et al., arXiv:2504.15764). Classical spins order too low, which partly hides that in the temperature.", "The remaining notes are on the crystal's structure and ground state.", "The crystal's relaxation began in space group P-4m2 with 8 atoms in the primitive cell, and didn't keep that symmetry.", "The ground state's band edges weren't searched for again with spin–orbit coupling, so its gap with that may be too wide.", "Calculated moments can open a gap as narrow as this crystal's in one that is really a metal, as r²SCAN's do in TaSe₂, though a real gap may also be wider."]}, "run_times": {"this_property": ["r²SCAN single point (32 atoms, 36 k-points, spin-polarised, light settings): 22 s on 16 vCPUs (AMD EPYC).", "r²SCAN single point with exchange couplings (32 atoms, 64 k-points, spin-polarised): 5.0 min on 60 vCPUs (Intel Xeon).", "UppASD, classical Heisenberg Monte Carlo temperature scan with the model's ground state and spin waves (8 spins and 784 couplings per cell, supercells of some thousands of spins): 2.6 min on 2 vCPUs (AMD EPYC).", "Together these used 5.1 vCPU-hours."]}}